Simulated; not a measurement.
{"formula": "FeS", "space_group": "Cmme", "property": "a calculation that gave no result", "of": {"calculation": "the electrons' response", "settings": {"functional": "hse06"}}, "method": {"name": "the electrons' response in HSE06, for the crystal as relaxed in r²SCAN+rVV10", "program": "dft"}, "notes": ["The remaining notes are on the crystal's structure and ground state.", "In square sheets of Fe in tetrahedra, r²SCAN gives moments that are too large, and often a gap. Real crystals with such sheets are mostly metals, with smaller moments or, as in FeSe and LiFeAs, no magnetic order.", "r²SCAN+rVV10 can choose the wrong magnetic order, or give one to a crystal that really has none."], "caution": "The crystal's structure or ground state is in some doubt; see the notes after the results.", "structure": {"cell": {"a": 5.303, "b": 5.51, "c": 5.025}, "sites": [["Fe", "4a", 0.25, 0, 0], ["S", "4g", 0, 0.25, 0.2506]], "relaxed_in": "r²SCAN+rVV10", "starting_structure": "a calculated one from the Open Quantum Materials Database"}, "ground_state": {"method": "r²SCAN+rVV10", "program": "dft", "energy_above_hull_meV_per_atom": 0, "magnetic_order": "antiferromagnetic"}, "notes_on_the_results": {"notes": ["The electrons, or their response, did not reach self-consistency.", "The remaining notes are on the crystal's structure and ground state.", "The crystal's relaxation moved far from the starting structure.", "The crystal's relaxation began in space group Cmce with 8 atoms in the primitive cell, and ended within 0.03 Å of the higher symmetry of space group Cmme."]}, "run_times": {"this_calculation": ["HSE06 single point (8 atoms, 72 k-points, spin-polarised): 54 s on 16 vCPUs (Intel Xeon).", "HSE06 DFPT permittivity and Born charges with their ground state, stopped by an error, 2 runs (8 atoms, 72 k-points, spin-polarised): 76 to 77 min each on 32 vCPUs (Intel Xeon).", "Together these used 82 vCPU-hours."]}}